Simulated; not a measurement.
{"formula": "Rb5SrBr6", "space_group": "C2/m", "property": "relaxed structure and formation energy", "method": {"name": "r²SCAN+rVV10", "program": "dft"}, "notes": ["A learned potential took the relaxation's first steps, and DFT finished it. No distortion of lower symmetry was looked for, except any that an order of spins or orbitals brings, so the crystal may be unstable against one.", "The hull is built from a list of measured and predicted phases of these elements, in the same method. Most of those were relaxed by a learned potential and then loosely by DFT, which in a few left the potential's cell as it was.", "The states at the Fermi level are averaged over about 0.1 eV.", "A label such as Rb1 counts that element's sites, in the structure's order.", "The formation energy is relative to bcc Rb, fcc Sr (ferromagnetic in r²SCAN+rVV10, unlike the real metal; the moments lower that metal by about 8 meV per Sr atom) and solid Br₂.", "Our list of phases has no other structure of this formula, so none was compared."], "structure": {"cell": {"a": 8.447, "b": 14.535, "c": 8.448, "beta": 109.22}, "sites": [["Rb", "2a", 0, 0, 0], ["Rb", "4g", 0, 0.3269, 0], ["Rb", "4h", 0, 0.1649, 0.5], ["Sr", "2d", 0, 0.5, 0.5], ["Br", "4i", 0.2794, 0, 0.7312], ["Br", "8j", 0.2252, 0.3494, 0.7249]], "relaxed_in": "r²SCAN+rVV10", "before_relaxation": {"source": "a calculated one from the Alexandria database", "space_group": "C2/m", "cell": {"a": 8.633, "b": 14.923, "c": 8.656, "beta": 109.29}, "sites": [["Rb", "2a", 0, 0, 0], ["Rb", "4g", 0, 0.3309, 0], ["Rb", "4h", 0, 0.1661, 0.5], ["Sr", "2d", 0, 0.5, 0.5], ["Br", "4i", 0.279, 0, 0.7247], ["Br", "8j", 0.2232, 0.3515, 0.7238]]}}, "values": {"formation_energy_eV_per_atom": -1.898, "energy_above_hull_meV_per_atom": 64, "cohesive_energy_eV_per_atom": 3.15, "band_gap_eV": 0.0, "states_at_fermi_level_per_eV_per_atom": 0.2, "unenhanced_sommerfeld_coefficient_mJ_per_K2_per_mol_of_atoms": 0.47, "density_g_per_cm3": 3.37, "volume_Å3_per_atom": 40.81, "magnetic_order": "none", "dimensions_of_bonding": 3, "is_polar": false, "nearest_neighbours_Å": {"Sr–Br": 3.11, "Rb–Br": 3.46}, "neighbours": {"Rb1": "6 Br (4 at 3.47 and 2 at 3.78 Å) [RbBr₆ octahedron, angles 78 to 102°]", "Rb2": "6 Br (2 at 3.47, 2 at 3.49 and 2 at 3.72 Å) [RbBr₆ octahedron, angles 78 to 97°]", "Rb3": "6 Br (2 at 3.46, 2 at 3.47 and 2 at 3.48 Å) [RbBr₆ octahedron, angles 79 to 96°]", "Sr": "6 Br at 3.11 Å [SrBr₆ octahedron]", "Br1": "1 Sr at 3.11 Å and 5 Rb (2 at 3.48, 2 at 3.49 and 1 at 3.78 Å)", "Br2": "1 Sr at 3.11 Å and 5 Rb (1 at 3.46, 3 at 3.47 and 1 at 3.72 Å)"}, "lowest_mixture_of_other_formulas": [{"formula": "RbBr", "space_group": "Pm-3m", "share_of_atoms": 0.792, "formation_energy_eV_per_atom": -1.985, "structure_is_from": "the Materials Project"}, {"formula": "RbSr2Br5", "space_group": "P2_1/c", "share_of_atoms": 0.167, "formation_energy_eV_per_atom": -2.347, "structure_is_from": "the Materials Project"}, {"formula": "Sr", "share_of_atoms": 0.042}], "energy_above_that_mixture_meV_per_atom": 64}, "notes_on_the_results": {"notes": ["The RbBr in the mixture lies 3 meV per atom below its usual form, which is in space group Fm-3m (COD 9009737).", "No moments survive from a start with parallel spins.", "Its Fermi level lies about 1.1 eV above a gap of about 4.6 eV, with 1 electron between them for every 12 atoms."], "on_the_method": {"known_error": "On compounds with a large volume per atom in our tests, it missed measured formation enthalpies by 0.06 eV per atom and volumes by 1.7% on average. Its competing phases and elements may have used any of our builds. Put on one zero, their energies agreed within 0.13 meV per atom in nine of ten, but about one magnetic run in fifty ended in another state."}}, "run_times": {"relaxation_and_ground_state": ["The learned potential PET-MAD, first guess at the structure, which DFT may not use (12 atoms): 13 s on 4 vCPUs (Intel Xeon).", "r²SCAN+rVV10 single point, 2 runs (12 atoms): 13 s (36 k-points, light settings) and 21 s (3×3×3 k-mesh, spin-polarised) on 4 vCPUs (Intel Xeon).", "r²SCAN+rVV10 single point (12 atoms, 36 k-points, spin-polarised, light settings): 5 s on 16 vCPUs (Intel Xeon).", "r²SCAN+rVV10 relaxation, 2 runs (12 atoms): 22 s (100 k-points, 5 steps) and 25 s (192 k-points, 2 steps) on 16 vCPUs (Intel Xeon).", "r²SCAN+rVV10 single point with band energies (12 atoms, 96 k-points, bands at 150 k-points): 34 s on 16 vCPUs (Intel Xeon).", "Together these used 26 vCPU-minutes."]}}